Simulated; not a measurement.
{"formula": "KCr5S8", "space_group": "C2/m", "property": "relaxed structure and formation energy", "method": {"name": "r²SCAN", "program": "dft", "known_error": "On compounds other than oxides and halides in our tests, it missed measured formation enthalpies by 0.06 eV per atom and volumes by 1.6% on average. Its competing phases and elements may have used any of our builds. Put on one zero, their energies agreed within 0.13 meV per atom in nine of ten, but about one magnetic run in fifty ended in another state."}, "notes": ["A learned potential took the relaxation's first steps, and DFT finished it. No distortion of lower symmetry was looked for, except any that an order of spins or orbitals brings, so the crystal may be unstable against one.", "The hull is built from a list of measured and predicted phases of these elements, in the same method. Most of those were relaxed by a learned potential and then loosely by DFT, which in a few left the potential's cell as it was.", "In our tests the cohesive energies of 22 transition metals missed by 0.4 eV per atom on average, and a compound carries its elements' errors in proportion.", "A label such as Cr1 counts that element's sites, in the structure's order.", "The formation energy is relative to bcc K, antiferromagnetic bcc Cr and orthorhombic S₈.", "Our list of phases has no other structure of this formula, so none was compared.", "Its gap is called direct or indirect in the zone of the magnetic cell, which is twice as large as the crystal's primitive cell and folds its bands.", "r²SCAN can choose the wrong magnetic order, or give one to a crystal that really has none."], "caution": "Some of these results are doubtful; see the notes after them.", "values": {"formation_energy_eV_per_atom": -1.146, "energy_above_hull_meV_per_atom": 0, "cohesive_energy_eV_per_atom": 4.14, "band_gap_eV": 1.07, "gap_is_direct": false, "least_direct_gap_eV": 1.37, "density_g_per_cm3": 3.55, "volume_Å3_per_atom": 18.55, "magnetic_order": "antiferromagnetic", "kind_of_order_is_decided_in_this_method": true, "net_moment_μB_per_formula_unit": 0.0, "dimensions_of_bonding": 3, "is_polar": false, "nearest_neighbours_Å": {"Cr–S": 2.36, "K–S": 3.33}, "neighbours": {"K": "10 S (4 at 3.33, 4 at 3.53 and 2 at 3.58 Å) and 2 K at 3.49 Å", "Cr1": "6 S (4 at 2.38 and 2 at 2.41 Å) [CrS₆ octahedron, angles 86 to 94°]", "Cr2 and Cr3": "6 S at 2.36 to 2.52 Å and 1 Cr at 2.97 Å [CrS₆ octahedron, angles 84 to 96°]", "S1": "4 Cr (1 at 2.37, 2 at 2.38 and 1 at 2.43 Å) and 1 K at 3.58 Å", "S2": "5 Cr (1 at 2.43, 2 at 2.50 and 2 at 2.52 Å)", "S3 and S4": "3 Cr at 2.36 to 2.41 Å and 2 K at 3.33 to 3.53 Å"}, "lowest_mixture_of_other_formulas": [{"formula": "K3Cr11S18", "space_group": "C2/m", "share_of_atoms": 0.762, "formation_energy_eV_per_atom": -1.169, "structure_is_from": "the Materials Project"}, {"formula": "Cr2S3", "space_group": "R-3", "share_of_atoms": 0.238, "formation_energy_eV_per_atom": -1.044, "structure_is_from": "the Materials Project"}], "energy_above_that_mixture_meV_per_atom": -7}, "measured": ["Measured at an unlisted temperature: a = 17.798 Å, b = 3.447 Å, c = 8.598 Å and β = 105.00° (Huster, Zeitschrift für anorganische und allgemeine Chemie 447, 89, 1978; COD 1537445). The relaxed volume is 2.0% larger. In the measured cell, the relaxed fractional coordinates put every atom within 0.06 Å of its measured place.", "Measured: volume 18.20 Å³/atom (diffraction)."], "structure": {"cell": {"a": 17.772, "b": 3.489, "c": 8.675, "beta": 105.01}, "sites": [["K", "2a", 0, 0, 0], ["Cr", "2d", 0, 0.5, 0.5], ["Cr", "4i", 0.1571, 0, 0.4785], ["Cr", "4i", 0.2051, 0, 0.8327], ["S", "4i", 0.0746, 0, 0.6541], ["S", "4i", 0.2616, 0, 0.345], ["S", "4i", 0.3293, 0, 0.0141], ["S", "4i", 0.4145, 0, 0.675]], "relaxed_in": "r²SCAN", "before_relaxation": {"source": "a measured one from the Crystallography Open Database", "space_group": "C2/m", "cell": {"a": 17.798, "b": 3.447, "c": 8.598, "beta": 105}, "sites": [["K", "2a", 0, 0, 0], ["Cr", "2d", 0, 0.5, 0.5], ["Cr", "4i", 0.1572, 0, 0.4783], ["Cr", "4i", 0.2055, 0, 0.8372], ["S", "4i", 0.0754, 0, 0.6563], ["S", "4i", 0.261, 0, 0.343], ["S", "4i", 0.3315, 0, 0.01], ["S", "4i", 0.4151, 0, 0.6769]]}}, "notes_on_the_results": {"notes": ["Through its 6 S, Cr1 shares edges with 6 Cr, and corners with 4 Cr (Cr–S–Cr 131°). Through its 6 S, Cr2 shares a face with 1 Cr, edges with 6 Cr, and corners with 4 Cr (Cr–S–Cr 129 to 132°). Through its 6 S, Cr3 shares a face with 1 Cr, edges with 4 Cr, and corners with 6 Cr (Cr–S–Cr 129 to 132°). That count leaves out K.", "The relaxed crystal is itself among the listed phases, one from the Materials Project, and the Materials Project or the COD lists a sample in its space group.", "Against the structure on which the magnetic orders were first compared, the lowest one's relaxation strains the crystal by up to 1.4% and shifts atoms by up to 0.09 Å.", "Without a U, the gap in r²SCAN of a compound with moments on an open d shell can be several times too narrow."]}, "run_times": {"relaxation_and_ground_state": ["r²SCAN single point, 2 runs (14 atoms): 13 s (80 k-points, light settings) and 20 s (60 k-points, spin-polarised) on 4 vCPUs (AMD EPYC).", "r²SCAN single point, 37 runs (spin-polarised): from 6 s (14 atoms, 80 k-points, light settings) to 21 s (28 atoms, 96 k-points) on 16 vCPUs, summing to 6.8 min.", "r²SCAN relaxation, 6 runs (spin-polarised): from 11 s (14 atoms, 80 k-points, 2 steps) to 29 s (28 atoms, 40 k-points, 5 steps) on 16 vCPUs (AMD EPYC), summing to 1.9 min.", "r²SCAN single point with band energies, 3 runs (28 atoms, 96 k-points, spin-polarised): from 23 s (bands at 35 k-points) to 29 s (bands at 27 k-points) on 16 vCPUs (AMD EPYC), summing to 76 s.", "Together these used 2.7 vCPU-hours."]}}